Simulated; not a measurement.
{"formula": "PrBi2O4Cl", "space_group": "P4/mmm", "property": "Bader charges", "method": {"name": "r²SCAN, with Bader's analysis of the density", "program": "our DFT code", "known_error": "In our tests on ten compounds of lanthanides with 4f in the core, our DFT code's charge on the lanthanide was 0.03 to 0.08 e higher than VASP's, and no other element's differed by more."}, "notes": ["A Bader charge is not an oxidation state: in a salt it's usually smaller, and in an alloy it also counts how the atoms share the space.", "Our own script averages the atoms' charges, and gives any maximum of the density on a bond between two like atoms of a non-metal or metalloid to those atoms.", "The values leave out spin–orbit coupling.", "The remaining notes are on the crystal's structure and ground state.", "Pr is calculated as trivalent, with its 4f electrons held in the core, so their moment and levels are left out. Its PAW file is pslibrary's, regenerated with an added f projector that was set by agreement with VASP.", "Pr's filled 4f level can really lie above the anions' bands, and narrow the gap greatly.", "The gap in r²SCAN is typically 20 to 30% too narrow, by our tests.", "With spin–orbit coupling a gap in r²SCAN is usually too narrow, so it needn't be nearer the real one than the gap without.", "The ground state's values with spin–orbit coupling are our DFT code's without it, plus the changes that VASP finds in r²SCAN, since our DFT code can't add it with our PAW files that hold 4f electrons in the core."], "caution": "The crystal's structure or ground state is in some doubt; see the notes after the results.", "structure": {"cell": {"a": 3.94, "c": 9.119}, "sites": [["Pr", "1a", 0, 0, 0], ["Bi", "2h", 0.5, 0.5, 0.282], ["O", "4i", 0, 0.5, 0.1642], ["Cl", "1b", 0, 0, 0.5]], "relaxed_in": "r²SCAN", "starting_structure": "a measured one from the Crystallography Open Database"}, "values": {"mean_charges_e": {"Pr": 2.26, "Bi": 1.89, "O": -1.32, "Cl": -0.78}, "mean_basin_volumes_Å3": {"Pr": 16.3, "Bi": 20.4, "O": 13.8, "Cl": 29.4}}, "ground_state": {"method": "r²SCAN", "program": "our DFT code", "energy_above_hull_meV_per_atom": 0, "magnetic_order_without_4f_moments": "none"}, "notes_on_the_results": {"notes": ["The remaining notes are on the crystal's structure and ground state.", "The ground state's band edges weren't searched for again with spin–orbit coupling, so its gap with that may be too wide."]}, "run_times": {"this_property": ["Our DFT code, r²SCAN single point with Bader charges (8 atoms, 256 k-points): 8 s on 4 vCPUs (AMD EPYC)."]}}